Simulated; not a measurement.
{"formula": "Sr7Ge3N2", "space_group": "Cmmm", "property": "optical response and colour of a metal", "method": {"name": "r²SCAN", "program": "dft", "known_error": "In our tests on 21 metals, its reflectance near 633 nm missed the measured one by 4 percentage points in the median, but by 19 to 28 in copper, TiN and AuAl₂, and in an earlier test by 38 in VN."}, "notes": ["The spectrum is that of independent particles, without local fields or spin–orbit coupling. The free electrons' damping isn't calculated, but taken as 0.1 eV. The transitions between bands are smeared by 0.1 eV, and their lifetimes, which would smooth peaks and dips, are left out.", "A reflectance is a flat surface's at normal incidence, and the colour is that of its mirror reflection in daylight. They and ε are means over polarisations. The film is free-standing and has that mean ε, and the sunlight is AM1.5G. The sphere is far smaller than the wavelength, and a value for a range is a mean over photon energy. The dip is the lowest clear local minimum from 390 to 750 nm, and its place is only rough.", "The lowest plasmon is taken as the first energy at which ε₁ rises through zero with an ε₂ under 2, or under 5 if that zero is sharp. The strongest peak of energy loss can lie far higher."], "structure": {"cell": {"a": 5.048, "b": 25.044, "c": 5.153}, "sites": [["Sr", "2a", 0, 0, 0], ["Sr", "4i", 0, 0.202, 0], ["Sr", "4i", 0, 0.4028, 0], ["Sr", "4j", 0, 0.097, 0.5], ["Ge", "2c", 0.5, 0, 0.5], ["Ge", "4j", 0, 0.2849, 0.5], ["N", "4i", 0, 0.1055, 0]], "relaxed_in": "r²SCAN", "starting_structure": "a guess, made by putting other elements into a known structure and scaling its cell"}, "values": {"unscreened_plasma_energy_of_free_electrons_eV": 1.66, "least_unscreened_plasma_energy_over_polarisations_eV": 0.54, "polarisation_of_plasmon_and_onset": "along a", "lowest_plasmon_eV": 7.09, "interband_onset_eV": null, "reflectance_percent": {"450 nm": 36, "550 nm": 37, "633 nm": 37, "650 nm": 38}, "permittivity_at_633_nm": {"ε1": 6.8, "ε2": 10}, "dip_in_reflectance": {"wavelength_nm": 430, "reflectance_percent": 36}, "interband_ε2": {"0.5 eV": 7.8, "0.75 eV": 4.9, "1 eV": 5.4, "1.25 eV": 5.6, "1.5 eV": 7.8, "2 eV": 10, "3 eV": 11, "5 eV": 5.3}, "colour_CIELAB": {"L*": 68, "a*": -1, "b*": 1, "C*": 2}, "sunlight_absorbed_by_an_opaque_piece_percent": 64, "daylight_through_a_10_nm_film_percent": 40, "width_of_hyperbolic_range_eV": 0.16, "absorption_of_a_small_sphere_in_water_um2_per_um3": {"400 to 700 nm": 14, "700 to 1350 nm": 3.6}, "mean_interband_ε2_from_800_to_2500_nm": 6.0}, "ground_state": {"method": "r²SCAN", "program": "dft", "energy_above_hull_meV_per_atom": 55, "magnetic_order": "none"}, "notes_on_the_results": {"notes": ["The free electrons' plasma energy is 1.66 eV (2.3 along a, 0.5 along b and 1.7 along c). The plasmon is given for light polarised along a, where the crystal conducts best. That polarisation's ε₁ first rises through zero at 0.70 eV, but with an ε₂ of 10 that is too damped to count as a plasmon. The lowest zero that is sharp, or has little loss, is the plasmon at 7.09 eV. By axis, the lowest plasmons are: 7.09 eV (a zero at 0.70 eV is too damped) along a, 7.40 eV (a zero at 3.36 eV is too damped) along b and 7.41 eV (a zero at 0.56 eV is too damped) along c.", "Up to 8 eV, the mean ε₂ of the transitions between bands has local peaks of 13 at 1.8 eV and 12 at 3.2 eV. For light polarised along a, the ε₂ of the transitions between bands is already over 1 at 0.3 eV, the lowest energy that is looked at, so no onset is given. A clear window, in which it stays under 1 just above the plasmon, is looked for only where the plasmon lies under 5 eV.", "At 633 nm, by axis, ε is 4.4 + 15i along a, 5.5 + 9.7i along b and 11 + 5.6i along c. Depending on the polarisation, it reflects 45% along a, 36% along b and 32% along c, a contrast of 13 points.", "The absorption of a small sphere of it in water has no strong, clear peak between 0.5 and 5 eV, but rises to 91 μm² per μm³ by 5 eV. The sphere's plasmon needs ε₁ near −3.5 and a small ε₂.", "From 0.3 eV, the lowest energy that is looked at, to 0.46 eV the crystal is hyperbolic: ε₁ is negative for one polarisation and positive for another, and in both larger in size than ε₂. The loss matters least at 0.32 eV, where ε is −39 + 28i along a, 16 + 9.1i along b and −20 + 12i along c. Its upper end is set by the negative ε₁, and just beyond it ε is −4.3 + 4.6i along c."]}, "run_times": {"this_property": ["r²SCAN single point with independent-particle optics (12 atoms, 243 k-points, 186 bands, k·p interpolation between the k-points): 2.9 min on 4 vCPUs (AMD EPYC)."]}}